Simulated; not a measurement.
{"formula": "Rh7Sn3B2", "space_group": "Cmmm", "property": "electric field gradients and quadrupole couplings", "method": {"name": "r²SCAN", "program": "dft", "known_error": "In our tests on 74 crystals, 83 quadrupole couplings of various elements lay typically 10% from the measured ones, and within 25% four times in five, though small ones can be far off."}, "notes": ["The gradients are for atoms at rest. Vzz is the tensor's principal value of largest size. A coupling is the size of eQVzz/h, for the isotope's tabulated quadrupole moment Q (Stone, IAEA, INDC(NDS)-0833, 2021). A site's number counts its element's sites in the structure's order.", "Spin–orbit coupling is left out, which can move the gradients at and beside Sn. In our tests it moved some heavy elements' by next to nothing, and Bi's in Bi₂Se₃ by over half."], "caution": "Some of these results are doubtful; see the notes after them.", "structure": {"cell": {"a": 4.107, "b": 20.554, "c": 4.097}, "sites": [["Rh", "2a", 0, 0, 0], ["Rh", "4i", 0, 0.2032, 0], ["Rh", "4i", 0, 0.398, 0], ["Rh", "4j", 0, 0.0938, 0.5], ["Sn", "2c", 0.5, 0, 0.5], ["Sn", "4j", 0, 0.3081, 0.5], ["B", "4i", 0, 0.1046, 0]], "relaxed_in": "r²SCAN", "starting_structure": "a calculated one from the Alexandria database"}, "values": {"sites": {"Rh1": {"Vzz_1e21_V_per_m2": 4.96, "asymmetry": 0.95}, "Rh2": {"Vzz_1e21_V_per_m2": -2.32, "asymmetry": 0.76}, "Rh3": {"Vzz_1e21_V_per_m2": -4.09, "asymmetry": 0.29}, "Rh4": {"Vzz_1e21_V_per_m2": -5.42, "asymmetry": 0.67}, "Sn1": {"Vzz_1e21_V_per_m2": 3.46, "asymmetry": 0.99}, "Sn2": {"Vzz_1e21_V_per_m2": -7.34, "asymmetry": 0.36}, "B": {"Vzz_1e21_V_per_m2": 0.09, "asymmetry": 0.46, "Vzz_axis": "along a (towards a neighbouring Rh)", "isotope": "11B", "quadrupole_coupling_size_MHz": 0.087, "highest_NQR_line_MHz": 0.045}}}, "ground_state": {"method": "r²SCAN", "program": "dft", "energy_above_hull_meV_per_atom": 81, "magnetic_order": "none"}, "notes_on_the_results": {"notes": ["By Löwdin's projections, B's p orbital along the axis of Vzz holds 0.82 electrons, and the two across it 0.83 each on average. These counts move charge from anions to cations, so they compare only between sites with like neighbours, and to about 0.03 electron. In our tests an imbalance of under 0.2 electron followed the gradient poorly.", "At Rh1, Rh2, Rh3, Rh4, Sn1 and Sn2, a coarser mesh of k-points may change the gradient by up to a quarter, or by 0.04 × 10²¹ V/m² where it is small.", "Where the asymmetry is near 1, Vzz's sign and axis say little."]}, "run_times": {"this_property": ["r²SCAN single point with electric field gradients, 2 runs (12 atoms): 7 s (560 k-points) and 26 s (1,152 k-points) on 16 vCPUs.", "r²SCAN single point (12 atoms, 560 k-points): 12 s on 16 vCPUs (AMD EPYC).", "Together these used 12 vCPU-minutes."]}}